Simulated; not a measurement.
{"formula": "K", "space_group": "Im-3m", "property": "the elastic constants, and the bulk, shear and Young's moduli, in a hybrid", "method": {"name": "small strains in a hybrid, starting from the crystal as relaxed in HSEsol", "program": "dft", "run_in": "HSEsol", "as_run": ["The DFT code strained the relaxed crystal in HSEsol. Its stresses are corrected for a coarse k-mesh by runs of r²SCAN. r²SCAN has next to no gap there, so that correction is rough."], "in_general": "The crystal is strained slightly along each independent direction, in the hybrid that relaxed it and its own magnetic order. Each cell's atoms are relaxed on a coarse k-mesh, and r²SCAN's change of stress on a fine one corrects for that, except in a magnetic or correlated insulator, or where a strain nearly closes r²SCAN's gap. The moduli are Hill's means at 0 K. The DFT code relaxes the crystal and each strained cell's atoms, and gives the stresses. Our own scripts combine them and fit the constants.", "caveats": ["Those differ slightly, which adds to the error of any difference between the runs, and can by itself fail a check."]}, "caution": "Some of these results are doubtful; see the notes after them.", "values": {"bulk_modulus_in_GPa": 4, "shear_modulus_in_GPa": 1, "Young's_modulus_in_GPa": 4}, "structure": {"cell": {"a": 5.272}, "sites": [["K", "2a", 0, 0, 0]], "relaxed_in": "HSEsol", "starting_structure": "a measured one from the Crystallography Open Database"}, "notes_on_the_results": {"notes": ["The DFT code strained the relaxed crystal in HSEsol. Its stresses are corrected for a coarse k-mesh by runs of r²SCAN. r²SCAN has next to no gap there, so that correction is rough.", "Elastic constants in GPa (atoms relaxed under strains of about 2%): C₁₁ = 4.2, C₁₂ = 3.4, C₄₄ = 2.8.", "A polycrystal, by Hill's mean: bulk modulus 3.6 GPa, shear modulus 1.4 GPa, Young's modulus 3.6 GPa, Poisson's ratio 0.33. The crystal is so anisotropic that the mean is only a rough guide, since Reuss's and Voigt's bounds put the shear modulus between 0.8 and 1.9 GPa.", "With 1,000 k-points on the coarse mesh in place of 729, the bulk and shear moduli are 3.6 and 1.2 GPa, and single strains' stiffnesses move by up to 22%.", "Held at the hybrid's lattice and not its own, and with its atoms relaxed, r²SCAN gives a bulk modulus of 4.0 GPa and a shear modulus of 1.4 GPa."], "on_the_method": {"caveats": ["With 1,000 k-points on the coarse mesh in place of 729, the bulk and shear moduli are 3.6 and 1.2 GPa, and single strains' stiffnesses move by up to 22%."]}}, "run_times": {"this_calculation": ["r²SCAN relaxation in a fixed cell for the elastic constants (1 atom, 18×18×18 k-mesh, 1 step): 3 s on 4 vCPUs (AMD EPYC).", "r²SCAN relaxation in a fixed cell for the elastic constants, 2 runs (1 atom, 18×18×18 k-mesh, 1 step): 6 to 11 s each on 16 vCPUs (AMD EPYC).", "HSEsol relaxation in a fixed cell for the elastic constants, 2 runs (1 atom, 9×9×9 k-mesh, 1 step): 33 to 51 s each on 16 vCPUs (Intel Xeon).", "r²SCAN single point for the elastic constants, 4 runs (1 atom): from 4 s (9×9×9 k-mesh) to 4 s (10×10×10 k-mesh) on 4 vCPUs (AMD EPYC), summing to 16 s.", "r²SCAN single point for the elastic constants, 2 runs (1 atom, 18×18×18 k-mesh): 7 s each on 4 vCPUs (AMD EPYC).", "HSEsol single point for the elastic constants, 2 runs (1 atom, 10×10×10 k-mesh): 22 to 34 s each on 16 vCPUs (AMD EPYC).", "Together these used 44 vCPU-minutes."]}}